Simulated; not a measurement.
{"formula": "CaPdAuGe", "space_group": "P4/nmm", "property": "Mössbauer parameters", "of": {"nucleus": "197Au"}, "method": {"name": "r²SCAN", "program": "dft", "known_error": "Those of linear gold(I) were 11 to 38% too small, and those of square-planar gold(III) up to 1.9 mm/s off, most of all where the measured one is near zero."}, "notes": ["Spin–orbit coupling is left out, which can move the gradients at and beside Au. In our tests it moved some heavy elements' by next to nothing, and Bi's in Bi₂Se₃ by over half.", "The line was fitted to shifts from −1.47 to +2.45 mm/s, so one outside that range may be further off."], "values": {"sites": {"Au": {"isomer_shift_mm_per_s": null, "quadrupole_splitting_mm_per_s": -1.36, "Vzz_1e21_V_per_m2": -12.9, "asymmetry": 0, "Vzz_axis": "along c (towards a neighbouring Ge)"}}}, "structure": {"origin_choice": 2, "cell": {"a": 4.068, "c": 9.718}, "sites": [["Ca", "2c", 0.25, 0.25, 0.2756], ["Pd", "2a", 0.75, 0.25, 0], ["Au", "2c", 0.25, 0.25, 0.5829], ["Ge", "2c", 0.25, 0.25, 0.8501]], "relaxed_in": "r²SCAN", "starting_structure": "a calculated one from the Alexandria database"}, "ground_state": {"method": "r²SCAN", "program": "dft", "energy_above_hull_meV_per_atom": 66, "magnetic_order": "none"}, "notes_on_the_results": {"notes": ["The parameters are for atoms at rest. Velocities are for the γ ray of 77.3 keV. The splitting has the sign of eQVzz, for the ground level's tabulated quadrupole moment Q of +547 mb (Stone, IAEA, INDC(NDS)-0833, 2021).", "At Au the isomer shift comes out as +4.54 mm/s.", "By Löwdin's projections in the DFT code, Au's d orbitals hold 9.71 electrons, and dxy + dx²−y² − (dxz + dyz)/2 − dz² is +0.06, with z along the axis of Vzz. These counts move charge from anions to cations, so they compare only between sites with like neighbours, and to about 0.03 electron. A positive imbalance makes Vzz more positive, but uneven p orbitals, which aren't counted, often outweigh it.", "The isomer shift is against a source in Pt, from the density at the nucleus by a straight line that is fitted to the measured shifts of 12 sites. It misses those by nearly a fifth of their range, so the shift isn't given as a value."]}, "run_times": {"this_property": ["r²SCAN single point with electric field gradients (8 atoms, 2,352 k-points): 64 s on 4 vCPUs (Intel Xeon).", "r²SCAN single point with electric field gradients on a coarser k-mesh as a check (8 atoms, 1,152 k-points): 26 s on 4 vCPUs (Intel Xeon).", "r²SCAN single point (8 atoms, 576 k-points): 19 s on 4 vCPUs (AMD EPYC).", "Together these used 7.3 vCPU-minutes."]}}